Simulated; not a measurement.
{"series": "Crystals in Pnma with 4+4 P and 4 X in the primitive cell: Hall coefficients", "what_changes": "the element X, and at times its site or the structure's type", "about": "These values are gathered from the members' own records, and the series may have further members that aren't given here. A pair of members is compared in the methods that have both. The methods disagree on it if two put it in opposite orders, each by more than any stated margin, and it's otherwise too close to tell if one is within that margin. Signs are counted likewise. A percentage is null where the mean size is within the margin. Agreement between methods doesn't show that they're right.", "quantities": [{"quantity": "the mean weak-field Hall coefficient at 295 K, for equal mean free paths, in 1e-10 m³/C", "methods_and_checks": ["Plane-wave PAW DFT, on perfect crystals at zero pressure, some of which may really be disordered, or stable only at another pressure or temperature. The main method is r²SCAN. Every method takes the main one's 0 K lattice. The transport is semiclassical, and the scattering isn't calculated: all states are assumed to have equal paths. The mean is a third of the Hall tensor's trace, and is negative for electrons. Our Hall coefficients missed their lab check, which was fixed beforehand for equal paths. In 15 nonmagnetic compounds at room temperature, two of them silicides and none an aluminide, the main method's differed from the measured ones by a median 59%, with one sign wrong, and 5 of 14 elements' signs were wrong too. For equal times the compounds' differed by 57%, with no sign wrong. With the phonons' own scattering they differed by 39%, with no sign wrong, in the 14 that gave a value. Most of the measurements are of films or were read off figures, and three doubtful ones were left out. Other studies of three of our worst misses, which we looked for only afterwards, differ from those used by up to tenfold and lie nearer to ours, so these figures may overstate our errors up to twofold."], "members": [{"member": "TiP2 (Pnma)", "note": "In r²SCAN its ρλ differs 2.2-fold between directions, so a polycrystal's Hall coefficient can lie far from this mean.", "r²SCAN": -12.3, "PBEsol": -11.3, "LAK": -12.4, "HSE06": -13.7}, {"member": "ZrP2 (Pnma)", "note": "The mean Hall coefficient's sign depends on the scattering: r²SCAN's for equal paths is the opposite of that for equal times, and so may be wrong. In r²SCAN its bands' parts of the mean Hall coefficient for equal paths nearly cancel, so unequal scattering could change even its sign. In r²SCAN its ρλ differs 2.5-fold between directions, so a polycrystal's Hall coefficient can lie far from this mean.", "r²SCAN": -7.21, "PBEsol": -8.45, "LAK": -2.82, "HSE06": -0.981, "r²SCAN with spin–orbit coupling": -7.22}, {"member": "HfP2 (Pnma)", "note": "The mean Hall coefficient's sign depends on the scattering: r²SCAN's for equal paths is the opposite of that for equal times, and so may be wrong. In r²SCAN its bands' parts of the mean Hall coefficient for equal paths nearly cancel, so unequal scattering could change even its sign. In r²SCAN its ρλ differs 2.6-fold between directions, so a polycrystal's Hall coefficient can lie far from this mean.", "r²SCAN": -1.73, "PBEsol": -8.5, "LAK": 5.09, "HSE06": 6.08, "r²SCAN with spin–orbit coupling": -2.38}], "agreement": {"margin": 0.05, "all methods": {"on_each_member's_sign": {"agree": 2, "disagree": 1}, "on_each_pair's_order": {"agree": 2, "disagree": 0, "too_close_to_tell": 1}}, "PBEsol against r²SCAN": {"on_each_member's_sign": {"agree": 3, "disagree": 0}, "on_each_pair's_order": {"agree": 2, "disagree": 0, "too_close_to_tell": 1}, "mean_difference": -2.34, "mean_absolute_difference_as_percent_of_the_mean_size": 42.4, "mean_absolute_difference_in_changes_between_members_as_percent_of_their_mean_size": 73.5}, "LAK against r²SCAN": {"on_each_member's_sign": {"agree": 2, "disagree": 1}, "on_each_pair's_order": {"agree": 3, "disagree": 0}, "mean_difference": 3.7, "mean_absolute_difference_as_percent_of_the_mean_size": 53.2, "mean_absolute_difference_in_changes_between_members_as_percent_of_their_mean_size": 65.5}, "HSE06 against r²SCAN": {"on_each_member's_sign": {"agree": 2, "disagree": 1}, "on_each_pair's_order": {"agree": 3, "disagree": 0}, "mean_difference": 4.21, "mean_absolute_difference_as_percent_of_the_mean_size": 72.7, "mean_absolute_difference_in_changes_between_members_as_percent_of_their_mean_size": 87.1}, "r²SCAN with spin–orbit coupling against r²SCAN": {"on_each_member's_sign": {"agree": 2, "disagree": 0}, "on_each_pair's_order": {"agree": 1, "disagree": 0}, "mean_difference": -0.33, "mean_absolute_difference_as_percent_of_the_mean_size": 7.4, "mean_absolute_difference_in_changes_between_members_as_percent_of_their_mean_size": 11.7}}}, {"quantity": "the mean weak-field Hall coefficient at 295 K, for equal relaxation times, in 1e-10 m³/C", "methods_and_checks": ["Plane-wave PAW DFT, on perfect crystals at zero pressure, some of which may really be disordered, or stable only at another pressure or temperature. The main method is r²SCAN. Every method takes the main one's 0 K lattice. The transport is semiclassical, and the scattering isn't calculated: all states are assumed to have equal times. The mean is a third of the Hall tensor's trace, and is negative for electrons. Our Hall coefficients missed their lab check, which was fixed beforehand for equal paths. In 15 nonmagnetic compounds at room temperature, two of them silicides and none an aluminide, the main method's differed from the measured ones by a median 59%, with one sign wrong, and 5 of 14 elements' signs were wrong too. For equal times the compounds' differed by 57%, with no sign wrong. With the phonons' own scattering they differed by 39%, with no sign wrong, in the 14 that gave a value. Most of the measurements are of films or were read off figures, and three doubtful ones were left out. Other studies of three of our worst misses, which we looked for only afterwards, differ from those used by up to tenfold and lie nearer to ours, so these figures may overstate our errors up to twofold."], "members": [{"member": "TiP2 (Pnma)", "note": "In r²SCAN its ρλ differs 2.2-fold between directions, so a polycrystal's Hall coefficient can lie far from this mean.", "r²SCAN": -6.82, "PBEsol": -6.31, "LAK": -7.34, "HSE06": -9.11}, {"member": "ZrP2 (Pnma)", "note": "The mean Hall coefficient's sign depends on the scattering: r²SCAN's for equal paths is the opposite of that for equal times, and so may be wrong. In r²SCAN its bands' parts of the mean Hall coefficient for equal paths nearly cancel, so unequal scattering could change even its sign. In r²SCAN its ρλ differs 2.5-fold between directions, so a polycrystal's Hall coefficient can lie far from this mean.", "r²SCAN": 1.24, "PBEsol": -4.0, "LAK": 5.38, "HSE06": 7.99, "r²SCAN with spin–orbit coupling": 1.07}, {"member": "HfP2 (Pnma)", "note": "The mean Hall coefficient's sign depends on the scattering: r²SCAN's for equal paths is the opposite of that for equal times, and so may be wrong. In r²SCAN its bands' parts of the mean Hall coefficient for equal paths nearly cancel, so unequal scattering could change even its sign. In r²SCAN its ρλ differs 2.6-fold between directions, so a polycrystal's Hall coefficient can lie far from this mean.", "r²SCAN": 5.97, "PBEsol": -2.65, "LAK": 8.94, "HSE06": 10.7, "r²SCAN with spin–orbit coupling": 6.79}], "agreement": {"margin": 0.05, "all methods": {"on_each_member's_sign": {"agree": 1, "disagree": 2}, "on_each_pair's_order": {"agree": 3, "disagree": 0}}, "PBEsol against r²SCAN": {"on_each_member's_sign": {"agree": 1, "disagree": 2}, "on_each_pair's_order": {"agree": 3, "disagree": 0}, "mean_difference": -4.45, "mean_absolute_difference_as_percent_of_the_mean_size": 102.4, "mean_absolute_difference_in_changes_between_members_as_percent_of_their_mean_size": 71.4}, "LAK against r²SCAN": {"on_each_member's_sign": {"agree": 3, "disagree": 0}, "on_each_pair's_order": {"agree": 3, "disagree": 0}, "mean_difference": 2.2, "mean_absolute_difference_as_percent_of_the_mean_size": 54.4, "mean_absolute_difference_in_changes_between_members_as_percent_of_their_mean_size": 36.4}, "HSE06 against r²SCAN": {"on_each_member's_sign": {"agree": 3, "disagree": 0}, "on_each_pair's_order": {"agree": 3, "disagree": 0}, "mean_difference": 3.06, "mean_absolute_difference_as_percent_of_the_mean_size": 98.1, "mean_absolute_difference_in_changes_between_members_as_percent_of_their_mean_size": 70.7}, "r²SCAN with spin–orbit coupling against r²SCAN": {"on_each_member's_sign": {"agree": 2, "disagree": 0}, "on_each_pair's_order": {"agree": 1, "disagree": 0}, "mean_difference": 0.325, "mean_absolute_difference_as_percent_of_the_mean_size": 13.7, "mean_absolute_difference_in_changes_between_members_as_percent_of_their_mean_size": 20.9}}}, {"quantity": "the transverse magnetoresistance at 295 K, in 10 T and for a path of 10 nm, in %", "methods_and_checks": ["Plane-wave PAW DFT, on perfect crystals at zero pressure, some of which may really be disordered, or stable only at another pressure or temperature. The main method is r²SCAN. Every method takes the main one's 0 K lattice. The transport is semiclassical, and the scattering isn't calculated: all states are assumed to have equal paths. It's a mean over three axes at right angles, and has no lab check."], "members": [{"member": "TiP2 (Pnma)", "r²SCAN": 2.6, "PBEsol": 3.3, "LAK": 2.4, "HSE06": 2.6}, {"member": "ZrP2 (Pnma)", "r²SCAN": 2.5, "PBEsol": 2.4, "LAK": 2.5, "HSE06": 2.1, "r²SCAN with spin–orbit coupling": 2.6}, {"member": "HfP2 (Pnma)", "r²SCAN": 2.9, "PBEsol": 2.7, "LAK": 3.3, "HSE06": 3.1, "r²SCAN with spin–orbit coupling": 2.9}], "agreement": {"margin": 0.01, "all methods": {"on_each_member's_sign": {"agree": 3, "disagree": 0}, "on_each_pair's_order": {"agree": 1, "disagree": 2}}, "PBEsol against r²SCAN": {"on_each_member's_sign": {"agree": 3, "disagree": 0}, "on_each_pair's_order": {"agree": 2, "disagree": 1}, "mean_difference": 0.133, "mean_absolute_difference_as_percent_of_the_mean_size": 12.5, "mean_absolute_difference_in_changes_between_members_as_percent_of_their_mean_size": 225.0}, "LAK against r²SCAN": {"on_each_member's_sign": {"agree": 3, "disagree": 0}, "on_each_pair's_order": {"agree": 2, "disagree": 1}, "mean_difference": 0.0667, "mean_absolute_difference_as_percent_of_the_mean_size": 7.5, "mean_absolute_difference_in_changes_between_members_as_percent_of_their_mean_size": 150.0}, "HSE06 against r²SCAN": {"on_each_member's_sign": {"agree": 3, "disagree": 0}, "on_each_pair's_order": {"agree": 3, "disagree": 0}, "mean_difference": -0.0667, "mean_absolute_difference_as_percent_of_the_mean_size": 7.5, "mean_absolute_difference_in_changes_between_members_as_percent_of_their_mean_size": 150.0}, "r²SCAN with spin–orbit coupling against r²SCAN": {"on_each_member's_sign": {"agree": 2, "disagree": 0}, "on_each_pair's_order": {"agree": 1, "disagree": 0}, "mean_difference": 0.05, "mean_absolute_difference_as_percent_of_the_mean_size": 1.9, "mean_absolute_difference_in_changes_between_members_as_percent_of_their_mean_size": 25.0}}}]}